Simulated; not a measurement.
{"title": "A matched pair for the selective deposition of HfO₂: HfCl₄, with SiMe₃(NMe₂) as the inhibitor, on Pt(111) and on SiO₂", "precursor": "HfCl₄ [hafnium tetrachloride]", "inhibitor": "SiMe₃(NMe₂) [(dimethylamino)trimethylsilane]", "co-reactant": "H₂O [water]", "series": ["Selective deposition: HfCl₄ [hafnium tetrachloride], after SiMe₃(NMe₂) [(dimethylamino)trimethylsilane], on two surfaces. The first is each member in turn, and the second is amorphous SiO₂ with 4.1 OH per nm²", "Selective deposition: HfCl₄ [hafnium tetrachloride], after each inhibitor, on two surfaces. The first is bare Pt(111), and the second is amorphous SiO₂ with 4.1 OH per nm²"], "method": "Plane-wave PAW DFT, on periodic slabs. Learned potentials quenched any glass and proposed the poses and paths, and r²SCAN+rVV10 refined the lowest, so it gives the structures, bond lengths and charges. The other functionals' energies are single points on those structures, with hybrids only where the slab has a gap. A lower pose or path may exist, and only a few sorts of first reaction were searched. On a layer those were up to three sorts at what is left of the surface, and one attack on the inhibitor.", "known_errors": "Such calculations failed our test of whether they predict a measured selectivity. A kinetic rule, which we fixed beforehand, turned their energies into a call of growth on one surface, on the other, or with no selectivity. It was right for 22 of 50 published cases (44%), where always saying “no selectivity” is right for 25. Of the 25 selective cases it got 6 and had 3 backwards, and it called 9 of the other 25 selective. Where all the functionals agreed it was right for 19 of 38. On 24 further cases it got 11, as does that same guess. This tests the slabs, the energies and that rule together, and says nothing of any one energy's accuracy. The simpler comparisons of rates that are given here weren't tested themselves, and neither they nor the methods' agreement should be read as a forecast of whether or where a film grows. Each surface is one small, ideal patch, which is taken to stay as it is. A rate is that of the most reactive site that was found, however scarce, so a face with few such sites can seem as reactive as one with many. Steps, grain boundaries, dirt, later reactions, the precursor's decomposition in the gas and the growth of nuclei are left out, so a ratio of first steps' rates isn't a film's selectivity. This method's transition states missed our check against measurements: r²SCAN+rVV10 put 18 of 19, mostly of small molecules on silicon and metals, lower against the gas than experiments do, and was off by 0.38 eV on average (76% of their mean size, or 3.7 decades in a rate at 250 °C), and rev-vdW-DF2 by 0.30 eV (59%). A second check judged r²SCAN+rVV10's mean errors by pass marks that we fixed beforehand. Its measurements are mostly of small molecules, and its desorptions mostly of weakly bound ones, near 200 K. The 55 free-energy barriers to desorption from metals were 22% off, mostly too high, which passes, but is no better than guessing one value for all (rev-vdW-DF2 was 30% off, mostly too low, and misses). Without Au and Ag r²SCAN+rVV10's error is 32%, which would miss. The 31 on bare oxides and graphite were 18% off, which passes (rev-vdW-DF2 was 29% off, and misses). The 20 prefactors of desorption were 1.5 decades off, mostly too high, which only just passes, but is no better than guessing one value for all. The 16 free-energy barriers to a first reaction on metals were 26% off, mostly too low, which misses (rev-vdW-DF2 was 26% off, mostly too low, and misses). The 14 free-energy barriers to a layer's decomposition on metals were 51% off, mostly too high, which misses, and is no better than guessing one value for all (rev-vdW-DF2 was 50% off, and misses). The worst was four times too high, in a perfect layer that left its fragments no free site, and 3 more layers gave no value. The 10 chances that a precursor reacts at a collision were 4.2 decades off, too high in 8, which misses, and is no better than guessing one value for all (rev-vdW-DF2 was 4.0 decades off, too high in 8, and misses). About half of those references are our estimates from the dose that saturates a face, whereas the calculation is for its best site. The 12 chances that H₂ or CH₄ reacts at a collision with a metal were 1.6 decades off, too high in 12, which passes (rev-vdW-DF2 was 1.0 decades off, too high in 10, and passes). The 43 full layers' densities were 27% off, which misses. On metals the outcome was right for 42 of 43 molecules that react on heating, and 18 of 27 that leave whole, which misses. Another 5 of its slowest cases hadn't ended. No rate was checked for a precursor of Mo, Ru or Hf, on a native oxide, or for any precursor on a layer. The SiO₂ slab isn't in its lowest form. The values here count from the slab as it was prepared, unless they say otherwise.", "definitions": "Energies are electronic ones, in eV, with no zero-point term. A binding energy, a top and a reaction energy count from the surface and the molecule apart, and are negative where they lie lower. A reaction's top is its highest saddle, or what stands in for one, and its products may lie higher still. Its barrier is that top above the whole molecule's bound state, as it's given. No barrier was searched between that state and the gas or a path's start, so the desorption barrier is taken as the binding's size. A reaction's values are those of the site where its path was followed, and its product may lie lower at another. A table of the fastest reaction's rates takes each method's own fastest at each temperature. But on a layer each reaction's way in from the gas was followed too, and gives the top where it's the harder step. A layer's loss counts from the intact layer, with any co-reactant apart. It's that of one of the better-held molecules, so a weaker one may go sooner, and the last ones later. A method that has no value for it is given r²SCAN+rVV10's in the fates. Those and the uptakes are a freshly dosed layer's, before any co-reactant. A star marks what is bound to the surface, and ·H a molecule or ligand that has taken up a hydrogen.", "rates": {"about": "Rates are by transition-state theory, from each named method's energies on r²SCAN+rVV10's structures, with a value for each temperature. The spread is the range of the methods' logarithms. rev-vdW-DF2 and optB88-vdW are close kin, so their agreement shows little. Gases are ideal, with their translation, rigid rotation, symmetry number and spin. Calculated vibrations are r²SCAN+rVV10's harmonic ones, of the whole molecule and of the surface's light atoms that it engages. A small imaginary one counts as real, and any under 50 cm⁻¹ is raised to that. Vibrations from the clean face are r²SCAN+rVV10's harmonic ones for the same sort of state without the inhibitor, so they leave out any entropy that crowding takes. Estimated vibrations come from a rule of ours, which turns a gas's rigid motions into soft vibrations and is fitted to calculated ones, so their prefactors are only typical ones. On 919 calculated states, most of them outside that fit, it misses the free energy's thermal part by 12% on average (about 13-fold in a rate at 280 °C), and by far more with bulky ligands, so it's shifted to match a like calculated state where there is one. Every site is taken to cover 0.2 nm², to match the calculated one, to ignore its neighbours and to trap each molecule that strikes it while it's empty. Desorption follows from that by detailed balance. “At once” marks a constant over kT/h, about 10¹³ s⁻¹, where this theory fails and no spread is given. A reaction's rate is how fast an unreacted site is converted for good, if that were its only reaction. A product can fall back until its by-product leaves, or until a further step uses it up, which is assumed to take a second. Only the time that a site spends unreacted is counted, so a rate can exceed that step's. A layer's group that leaves as a molecule counts as lost only once it's in the gas. An H atom that splits off an arriving molecule on a metal is assumed not to return. The rate includes the wait for a molecule, so it can't exceed the collisions, and methods that all reach that limit may still differ on the barrier. Tunnelling, other conformers and a weakly bound molecule's free gliding are left out, so the spread isn't the whole error. These are single steps on an ideal face, and not rates of growth.", "celsius": [150, 250, 350], "pressures_Pa": {"inhibitor": 100, "co-reactant": 100}}, "surfaces": {"Pt(111)": {"is": "bare Pt(111)", "work_function_eV": {"r²SCAN+rVV10": 5.82}}, "SiO₂": {"is": "amorphous SiO₂ with 4.1 OH per nm²", "note": "This is one patch of 1.5 nm² of one glass, whose sites differ from each other and from other patches'. It has strained small rings, and hollows about 5 Å deep.", "slab's_band_edges_from_the_vacuum_eV": {"r²SCAN+rVV10": {"highest_filled": -8.15, "lowest_empty": -1.93}, "HSE06-D3(BJ)": {"highest_filled": -9.09, "lowest_empty": -1.75}}}}, "precursor_on_the_clean_surfaces": {"Pt(111)": {"cell": "1.07 nm², 64 atoms before the gas, 3×3 k-points and 570 eV", "doubts": ["Some of these results are doubtful; see the notes after them."], "whole_molecule": {"held_by": "4 bonds between its Hf and the face's Pt and 3 bonds between its Cl and the face's Pt", "shortest_distances_Å": {"its Hf to the face's Pt": 2.53, "its Cl to the face's Pt": 2.42}, "its_most_stretched_bond": "Hf–Cl, by 9%", "bader_charge_of_the_bound_molecule_e": 0.16, "binding_energy_eV": {"r²SCAN+rVV10": -2.01, "rev-vdW-DF2": -1.49, "optB88-vdW": -1.52, "spread": "0.52 eV (26%)"}, "vibrations": "calculated", "desorption": {"log10_prefactor_per_second_at_250_C": 17.1, "log10_rate_constant_per_second": {"r²SCAN+rVV10": [-5.6, -1.2, 1.7], "rev-vdW-DF2": [0.6, 3.7, 5.9], "optB88-vdW": [0.3, 3.5, 5.7], "spread": [6.2, 4.9, 4.2]}}}, "fastest_reaction_by_r²SCAN+rVV10_at_250_C": {"equation": "HfCl₄ → HfCl₃* + Cl*", "doubts": ["Some of these results are doubtful; see the notes after them."], "sort": "scission of its Hf–Cl bond", "lengths_at_its_top_Å": {"Hf–Cl, parting": 3.19}, "bader_charge_of_the_gas's_atoms_at_its_end_e": 0.2, "reaction_energy_eV": {"r²SCAN+rVV10": -1.99, "rev-vdW-DF2": -1.45, "optB88-vdW": -1.47, "spread": "0.54 eV (27%)"}, "vibrations": "calculated", "log10_prefactor_per_second_at_250_C": 13.0, "notes_on_the_results": {"doubts": ["By r²SCAN+rVV10 at 250 °C its product mostly falls back, so its rate rests on the assumed further step, and would be higher if that is quicker, as when its parts move apart on the metal or one of them desorbs."]}}, "notes_on_the_results": {"doubts": ["The program warned of the electronic state or energy of the bound molecule (unconfirmed nonmagnetic state)."]}}, "SiO₂": {"cell": "1.45 nm², 101 atoms before the gas, 1×1 k-points and 540 eV", "whole_molecule": {"held_by": "2 bonds between its Hf and the face's O and 2 hydrogen bonds between its Cl and the face's H", "shortest_distances_Å": {"its Hf to the face's O": 2.32, "its Cl to the face's H": 2.36}, "its_most_stretched_bond": "Hf–Cl, by 6%", "bader_charge_of_the_bound_molecule_e": -0.04, "binding_energy_eV": {"r²SCAN+rVV10": -1.32, "rev-vdW-DF2": -1.03, "optB88-vdW": -1.28, "HSE06-D3(BJ)": -1.36, "ωB97M-V": -1.44, "spread": "0.41 eV (31%)"}, "vibrations": "calculated", "desorption": {"log10_prefactor_per_second_at_250_C": 17.4, "log10_rate_constant_per_second": {"r²SCAN+rVV10": [3.0, 5.7, 7.6], "rev-vdW-DF2": [6.4, 8.5, 9.9], "optB88-vdW": [3.5, 6.2, 8.0], "HSE06-D3(BJ)": [2.5, 5.4, 7.3], "ωB97M-V": [1.6, 4.6, 6.7], "spread": [4.8, 3.9, 3.2]}}}, "fastest_reaction_by_r²SCAN+rVV10_at_250_C": {"equation": "O–H* + HfCl₄ → O–HfCl₃* + HCl", "sort": "exchange of its Cl with the face's O–H", "lengths_at_its_top_Å": {"O–H, parting": 1.39, "H–Cl, forming": 1.43, "Hf–O, forming": 2.1}, "reaction_energy_with_the_by_product_in_the_gas_eV": {"r²SCAN+rVV10": -0.56, "rev-vdW-DF2": -0.43, "optB88-vdW": -0.59, "HSE06-D3(BJ)": -0.66, "ωB97M-V": -0.67, "spread": "0.24 eV (43%)"}, "desorption_barrier_of_the_by_product_eV": {"r²SCAN+rVV10": 0.5, "rev-vdW-DF2": 0.4, "optB88-vdW": 0.49, "HSE06-D3(BJ)": 0.43, "ωB97M-V": 0.49, "spread": "0.10 eV (20%)"}, "vibrations": "calculated", "log10_prefactor_per_second_at_250_C": 12.5}}}, "inhibitor_on_the_clean_surfaces": {"Pt(111)": {"cell": "1.07 nm², 64 atoms before the gas, 3×3 k-points and 570 eV", "doubts": ["Some of these results are doubtful; see the notes after them."], "whole_molecule": {"held_by": "1 bond between its N and the face's Pt", "shortest_distances_Å": {"its N to the face's Pt": 2.24}, "its_most_stretched_bond": "Si–N, by 7%", "bader_charge_of_the_bound_molecule_e": 0.26, "binding_energy_eV": {"r²SCAN+rVV10": -1.55, "rev-vdW-DF2": -1.2, "optB88-vdW": -1.31, "spread": "0.35 eV (23%)"}, "vibrations": "calculated", "desorption": {"log10_prefactor_per_second_at_250_C": 18.6, "log10_rate_constant_per_second": {"r²SCAN+rVV10": [1.0, 4.4, 6.6], "rev-vdW-DF2": [5.1, 7.7, 9.4], "optB88-vdW": [3.8, 6.7, 8.6], "spread": [4.1, 3.3, 2.8]}}}, "fastest_reaction_by_r²SCAN+rVV10_at_250_C": {"equation": "SiMe₃(NMe₂) → C₅H₁₄NSi* + H*, by C–H scission", "doubts": ["Some of these results are doubtful; see the notes after them."], "sort": "scission of one of its C–H bonds", "lengths_at_its_top_Å": {"C–H, parting": 1.38}, "bader_charge_of_the_gas's_atoms_at_its_end_e": 0.14, "reaction_energy_eV": {"r²SCAN+rVV10": -1.91, "rev-vdW-DF2": -1.43, "optB88-vdW": -1.45, "spread": "0.48 eV (25%)"}, "vibrations": "calculated", "log10_prefactor_per_second_at_250_C": 11.7, "notes_on_the_results": {"doubts": ["By r²SCAN+rVV10 at 250 °C its H could return within a second, so its rate holds only if that H is carried off."]}}, "other_reactions": [{"equation": "SiMe₃(NMe₂) → SiMe₃* + NMe₂*", "doubts": ["Some of these results are doubtful; see the notes after them."], "r²SCAN+rVV10": {"reaction_energy_eV": -1.86}, "notes_on_the_results": {"doubts": ["At 250 °C its product mostly falls back.", "Its reaction energy is that of a lower form of the product, to which no way was calculated."]}}], "notes_on_the_results": {"doubts": ["The program warned of the electronic state or energy of the bound molecule (unconfirmed nonmagnetic state)."]}}, "SiO₂": {"cell": "1.45 nm², 101 atoms before the gas, 1×1 k-points and 540 eV", "whole_molecule": {"held_by": "1 hydrogen bond between its N and the face's H", "shortest_distances_Å": {"its N to the face's H": 1.61}, "its_most_stretched_bond": "Si–N, by 3%", "bader_charge_of_the_bound_molecule_e": 0.12, "binding_energy_eV": {"r²SCAN+rVV10": -1.08, "rev-vdW-DF2": -1.06, "optB88-vdW": -1.3, "HSE06-D3(BJ)": -1.18, "ωB97M-V": -1.06, "spread": "0.24 eV (22%)"}, "vibrations": "calculated", "desorption": {"log10_prefactor_per_second_at_250_C": 18.4, "log10_rate_constant_per_second": {"r²SCAN+rVV10": [6.5, 8.8, 10.3], "rev-vdW-DF2": [9.0, 10.5], "optB88-vdW": [4.0, 6.7, 8.6], "HSE06-D3(BJ)": [5.4, 9.6], "ωB97M-V": [6.9, 9.1, 10.6]}}}, "fastest_reaction_by_r²SCAN+rVV10_at_250_C": {"equation": "O–H* + SiMe₃(NMe₂) → O–SiMe₃* + HNMe₂", "doubts": ["Some of these results are doubtful; see the notes after them."], "sort": "exchange of its NMe₂ with the face's O–H", "lengths_at_its_top_Å": {"O–H, parting": 2.16, "H–N, forming": 1.02, "Si–O, forming": 1.93}, "reaction_energy_with_the_by_product_in_the_gas_eV": {"r²SCAN+rVV10": -0.99, "rev-vdW-DF2": -0.92, "optB88-vdW": -1.02, "HSE06-D3(BJ)": -1.01, "ωB97M-V": -1.0, "spread": "0.10 eV (10%)"}, "desorption_barrier_of_the_by_product_eV": {"r²SCAN+rVV10": 0.51, "rev-vdW-DF2": 0.47, "optB88-vdW": 0.66, "HSE06-D3(BJ)": 0.54, "ωB97M-V": 0.54, "spread": "0.19 eV (37%)"}, "vibrations": "calculated", "log10_prefactor_per_second_at_250_C": 12.1, "notes_on_the_results": {"doubts": ["An approximate top stands in for its transition state, so its rate is rough.", "Its top is a saddle that a separate search of ours found, and wasn't converged again here."]}}}}, "inhibitor_layers": {"Pt(111)": {"form": "a layer of SiC₅H₁₄N from SiMe₃(NMe₂), held by C–Pt and N–Pt bonds (SiMe₃(NMe₂) → SiC₅H₁₄N* + ½ H₂)", "molecules_in_the_cell": 3, "molecules_per_nm2": 1.8, "height_Å": 5.5, "bonds_to_the_face": {"C–Pt": {"for_each_molecule": 1.0, "mean_Å": 2.06}, "N–Pt": {"for_each_molecule": 1.0, "mean_Å": 2.21}}, "share_of_the_face_hidden_from_above": 0.78, "widest_opening_from_above_Å": 2.3, "energy_of_adding_the_first_eV": {"r²SCAN+rVV10": -1.57, "rev-vdW-DF2": -1.2, "optB88-vdW": -1.26, "spread": "0.37 eV (24%)"}, "loss_by_heat": {"equation": "C₅H₁₄NSi* → CH₂* + C₄H₁₂NSi*", "doubts": ["Only the scission of one of each molecule's Si–C bonds was searched. Its other bonds may part far sooner.", "Some of these results are doubtful; see the notes after them."], "reaction_energy_eV": {"r²SCAN+rVV10": -0.04, "rev-vdW-DF2": 0.02, "optB88-vdW": 0.11, "spread": "0.15 eV"}, "vibrations": "calculated and estimated", "log10_rate_of_crossing_its_top_per_molecule_per_second": {"r²SCAN+rVV10": [4.6, 6.2, 7.2], "rev-vdW-DF2": [4.8, 6.4, 7.4], "optB88-vdW": [3.6, 5.4, 6.6], "spread": [1.2, 1.0, 0.8]}, "notes_on_the_results": {"doubts": ["By r²SCAN+rVV10 at 250 °C its product mostly falls back, so its rate of crossing is an upper limit on its decomposing by this path.", "In C₅H₁₄NSi* → CH₂* + C₄H₁₂NSi* nothing was followed to the gas. Its products lie where the path ended, which may be far above their lowest places. So the molecule may decompose nearly as fast as it crosses that top."]}}, "loss_by_H₂O": {"equation": "C₅H₁₄NSi* + H₂O → SiMe₃(NMe₂) + OH*", "doubts": ["Some of these results are doubtful; see the notes after them."], "reaction_energy_with_the_by_product_in_the_gas_eV": {"r²SCAN+rVV10": 1.73, "rev-vdW-DF2": 1.47, "optB88-vdW": 1.56, "spread": "0.26 eV (15%)"}, "vibrations": "calculated", "log10_rate_per_molecule_per_second": {"r²SCAN+rVV10": [-10.7, -7.8, -6.2], "rev-vdW-DF2": [-11.1, -8.7, -7.0], "optB88-vdW": [-11.4, -8.9, -7.2], "spread": [0.7, 1.1, 1.0]}, "notes_on_the_results": {"doubts": ["The layer is crowded, in that its weakest molecule gains 0.4 eV less than a lone one in r²SCAN+rVV10. Any one molecule's loss can relieve that, so a fast loss may only thin the layer."]}}}, "SiO₂": {"form": "a layer of SiC₃H₉ from SiMe₃(NMe₂), held by Si–O bonds, in place of some of the face's H (SiMe₃(NMe₂) + H* → SiC₃H₉* + C₂H₇N)", "molecules_in_the_cell": 4, "molecules_per_nm2": 2.8, "height_Å": 3.1, "bonds_to_the_face": {"Si–O": {"for_each_molecule": 1.0, "mean_Å": 1.67}}, "share_of_the_face_hidden_from_above": 0.79, "widest_opening_from_above_Å": 3.2, "widest_opening_with_one_missing_Å": 5.1, "face's_protons_left_in_the_cell": {"O–H": 2}, "energy_of_adding_the_first_eV": {"r²SCAN+rVV10": -1.06, "rev-vdW-DF2": -0.97, "optB88-vdW": -1.11, "HSE06-D3(BJ)": -1.12, "ωB97M-V": -1.06, "spread": "0.15 eV (14%)"}, "loss_by_heat": {"equation": "C₃H₉OSi* + H* → C₃H₁₀OSi", "doubts": ["Some of these results are doubtful; see the notes after them."], "reaction_energy_with_the_by_product_in_the_gas_eV": {"r²SCAN+rVV10": 2.16, "rev-vdW-DF2": 1.95, "optB88-vdW": 2.21, "HSE06-D3(BJ)": 2.31, "ωB97M-V": 2.17, "spread": "0.36 eV (17%)"}, "vibrations": "calculated and estimated", "log10_rate_per_molecule_per_second": {"r²SCAN+rVV10": [-5.6, -1.4, 1.1], "rev-vdW-DF2": [-3.7, -0.4, 1.9], "optB88-vdW": [-6.0, -1.5, 1.2], "HSE06-D3(BJ)": [-7.2, -2.5, 0.2], "ωB97M-V": [-5.7, -1.7, 0.8], "spread": [3.5, 2.1, 1.7]}, "notes_on_the_results": {"doubts": ["Its top has no imaginary vibration among the atoms that were moved, so it's very flat, or needs more of the face to move.", "A path with a saddle 0.28 eV lower was passed over, for its poorer product or its other stages.", "The step C₃H₉OSi* + H* → C₃H₁₀OSi uses up a cell's 2 remaining acidic H, so by itself it can take at most 2 of its 4 molecules, and only thins the layer.", "The layer is crowded, in that its weakest molecule gains 0.4 eV less than a lone one in r²SCAN+rVV10. Any one molecule's loss can relieve that, so a fast loss may only thin the layer."]}}, "loss_by_H₂O": {"equation": "C₃H₉Si* + H₂O → C₃H₁₀OSi + H*", "doubts": ["Some of these results are doubtful; see the notes after them."], "reaction_energy_with_the_by_product_in_the_gas_eV": {"rev-vdW-DF2": 0.29, "optB88-vdW": 0.51, "HSE06-D3(BJ)": 0.46, "ωB97M-V": 0.45}, "vibrations": "calculated", "log10_rate_per_molecule_per_second": {"rev-vdW-DF2": [-12.5, -9.8], "HSE06-D3(BJ)": [-14.0, -11.0, -9.0], "ωB97M-V": [-13.4, -10.5, -8.6]}, "notes_on_the_results": {"doubts": ["The layer is crowded, in that its weakest molecule gains 0.4 eV less than a lone one in r²SCAN+rVV10. Any one molecule's loss can relieve that, so a fast loss may only thin the layer."]}}}}, "precursor_on_a_full_layer": {"Pt(111)": {"note": "These take the layer as given, though r²SCAN+rVV10 doesn't show it to stay at 150 or 250 or 350 °C.", "doubts": ["Some of these results are doubtful; see the notes after them."], "whole_molecule": {"held_by": "no bond or hydrogen bond, going by distances", "shortest_distances_Å": {"its Hf to an inhibitor's H": 2.82}, "height_of_its_Hf_above_the_undisturbed_layer's_highest_heavy_atom_Å": 1.0, "bader_charge_of_the_bound_molecule_e": -0.02, "binding_energy_eV": {"r²SCAN+rVV10": -0.51, "rev-vdW-DF2": -0.4, "optB88-vdW": -0.6, "spread": "0.20 eV (39%)"}, "vibrations": "estimated", "desorption": {"log10_prefactor_per_second_at_250_C": 16.5, "log10_rate_constant_per_second": {"r²SCAN+rVV10": [11.7, 12.6, "at once"], "rev-vdW-DF2": ["at once", "at once", "at once"], "optB88-vdW": [10.7, 11.8, 12.5]}}}, "notes_on_the_results": {"doubts": ["The whole precursor also has a lower state between the inhibitors. The rates don't wait in it, and so may be too high where it's cool."]}}, "SiO₂": {"note": "These take the layer as given, though r²SCAN+rVV10 doesn't show it to stay at 350 °C.", "cell": "1.45 nm², with 149 atoms in the slab and its layer, 1×1 k-points and a cutoff of 540 eV", "whole_molecule": {"held_by": "no bond or hydrogen bond, going by distances", "shortest_distances_Å": {"its Hf to an inhibitor's C": 2.93}, "height_of_its_Hf_above_the_undisturbed_layer's_highest_heavy_atom_Å": 0.3, "bader_charge_of_the_bound_molecule_e": -0.02, "binding_energy_eV": {"r²SCAN+rVV10": -0.53, "rev-vdW-DF2": -0.39, "optB88-vdW": -0.66, "HSE06-D3(BJ)": -0.67, "ωB97M-V": -0.62, "spread": "0.28 eV (53%)"}, "vibrations": "estimated", "desorption": {"log10_prefactor_per_second_at_250_C": 16.5, "log10_rate_constant_per_second": {"r²SCAN+rVV10": [11.5, 12.5, 13.1], "rev-vdW-DF2": ["at once", "at once", "at once"], "optB88-vdW": [11.3, 12.1], "HSE06-D3(BJ)": [9.8, 11.1, 12.0], "ωB97M-V": [10.4, 11.6, 12.4]}}}, "fastest_reaction_by_r²SCAN+rVV10_at_250_C": {"equation": "O–H* + HfCl₄ → O–HfCl₃* + HCl", "doubts": ["Some of these results are doubtful; see the notes after them."], "sort": "exchange of its Cl with the face's O–H", "lengths_at_its_top_Å": {"O–H, parting": 1.55, "H–Cl, forming": 1.36, "Hf–O, forming": 2.05}, "vibrations": "calculated and from the clean face and estimated", "log10_prefactor_per_second_at_250_C": 11.6, "notes_on_the_results": {"doubts": ["Its product is a lower form that another search met, perhaps at another place, and no path to that form was searched."]}}, "other_reactions": [{"equation": "O–[C₃H₉Si]* + HfCl₄ → O–HfCl₃* + [C₃H₉Si]Cl, where the inhibitor's group is in square brackets", "doubts": ["Some of these results are doubtful; see the notes after them."], "notes_on_the_results": {"doubts": ["Its saddle wasn't followed down to the reactants and the products.", "Its product is a lower form that another search met, perhaps at another place, and no path to that form was searched."]}}]}}, "precursor_on_a_layer_with_one_molecule_missing": {"Pt(111)": {"note": "These take the layer as given, though r²SCAN+rVV10 doesn't show it to stay at 150 or 250 or 350 °C.", "not_searched": ["No further reaction was searched, since in the learned potential the precursor reacts freely with the face itself."], "whole_molecule": {"held_by": "bonding of its Hf to the face's Pt and bonding of its Cl to the face's Pt", "shortest_distances_Å": {"its Cl to the face's Pt": 2.44, "its Hf to the face's Pt": 2.7}, "height_of_its_Hf_above_the_undisturbed_layer's_highest_heavy_atom_Å": -2.5, "bader_charge_of_the_bound_molecule_e": -0.05, "binding_energy_eV": {"r²SCAN+rVV10": -2.58, "rev-vdW-DF2": -2.09, "optB88-vdW": -2.21, "spread": "0.49 eV (19%)"}, "vibrations": "estimated", "desorption": {"log10_prefactor_per_second_at_250_C": 17.2, "log10_rate_constant_per_second": {"r²SCAN+rVV10": [-12.8, -7.1, -3.2], "rev-vdW-DF2": [-6.9, -2.3, 0.8], "optB88-vdW": [-8.5, -3.5, -0.2], "spread": [5.9, 4.8, 4.0]}}}, "fastest_reaction_by_r²SCAN+rVV10_at_250_C": {"equation": "HfCl₄ → HfCl₃* + Cl*", "doubts": ["Some of these results are doubtful; see the notes after them."], "sort": "scission of its Hf–Cl bond", "lengths_at_its_top_Å": {"Hf–Cl, parting": 3.7}, "reaction_energy_eV": {"r²SCAN+rVV10": -2.28, "rev-vdW-DF2": -1.84, "optB88-vdW": -2.01, "spread": "0.44 eV (19%)"}, "vibrations": "from the clean face and estimated", "log10_prefactor_per_second_at_250_C": 13.1, "notes_on_the_results": {"doubts": ["By r²SCAN+rVV10 at 250 °C its product mostly falls back, so its rate rests on the assumed further step, and would be higher if that is quicker, as when its parts move apart on the metal or one of them desorbs.", "Its saddle wasn't followed down to the reactants and the products."]}}}, "SiO₂": {"note": "These take the layer as given, though r²SCAN+rVV10 doesn't show it to stay at 350 °C.", "cell": "1.45 nm², with 137 atoms in the slab and its layer, 1×1 k-points and a cutoff of 540 eV", "whole_molecule": {"held_by": "bonding of its Hf to the face's O", "shortest_distances_Å": {"its Hf to the face's O": 2.35}, "height_of_its_Hf_above_the_undisturbed_layer's_highest_heavy_atom_Å": -0.4, "bader_charge_of_the_bound_molecule_e": -0.06, "binding_energy_eV": {"r²SCAN+rVV10": -0.91, "rev-vdW-DF2": -0.67, "optB88-vdW": -0.95, "HSE06-D3(BJ)": -0.96, "ωB97M-V": -1.04, "spread": "0.37 eV (41%)"}, "vibrations": "estimated", "desorption": {"log10_prefactor_per_second_at_250_C": 17.4, "log10_rate_constant_per_second": {"r²SCAN+rVV10": [6.4, 8.5, 9.9], "rev-vdW-DF2": [9.2, 10.8, 11.9], "optB88-vdW": [5.9, 8.1, 9.6], "HSE06-D3(BJ)": [5.8, 8.0], "ωB97M-V": [4.8, 7.2, 8.8]}}}, "fastest_reaction_by_r²SCAN+rVV10_at_250_C": {"equation": "O–H* + HfCl₄ → O–HfCl₃* + HCl", "sort": "exchange of its Cl with the face's O–H", "lengths_at_its_top_Å": {"O–H, parting": 1.37, "H–Cl, forming": 1.45, "Hf–O, forming": 2.12}, "desorption_barrier_of_the_by_product_eV": {"r²SCAN+rVV10": 0.49, "rev-vdW-DF2": 0.39, "optB88-vdW": 0.46, "HSE06-D3(BJ)": 0.42, "ωB97M-V": 0.45, "spread": "0.10 eV (20%)"}, "vibrations": "calculated and from the clean face and estimated", "log10_prefactor_per_second_at_250_C": 13.1}, "other_reactions": [{"equation": "O–[C₃H₉Si]* + HfCl₄ → O–HfCl₃* + [C₃H₉Si]Cl, where the inhibitor's group is in square brackets"}]}}, "comparison": {"about": "These are calculated steps on ideal slabs, and no forecast of whether or where a film grows, even where the methods agree. A rule that we built on such steps called 22 of 50 published cases of selective deposition rightly (44%), where always saying “no selectivity” gets 25. What follows comes from the same states as the rates above. The precursor's uptake is how often an empty site gains it for at least a second. Where the bound molecule stays that long, every collision is assumed to count, less any that a calculated saddle before that state turns back. Otherwise it's the collisions times the chance of its likeliest reaction that leaves its central atom there. It has a range where a product can fall back or carry that atom off, or where the whole molecule, if it ignored its neighbours, would fill most sites but leaves within a second, as the further step that uses that state up takes a second or no time. Where r²SCAN+rVV10 has a by-product leave within that second, its calculated exit is the further step, and gives no range. By our own criterion the inhibitor stays where a lone molecule takes the layer's form within 100 s at 100 Pa, and then can't return to the gas within a second. A form that loses an H to a metal, or an acidic one to a bare metallic nitride's N or a metal's adsorbed O (whose hop to the metal is assumed), stays instead unless it's over 0.2 eV uphill in free energy, with that H adsorbed or gone as H₂ at 0.1 Pa, and always where we lack the H's energy. The layer is then taken to be complete, unless heat removes one of its molecules, or takes one over the top of a scission on a metal (other than a β hydrogen's), within a second, which may only thin it, and the precursor then has no rate. Nor has it where a form that wouldn't last crosses such a top, or loses one of two fragments other than H, sooner than it returns to the gas. Otherwise, where no form stays the surface is taken to be clean, though a few molecules may still break there, and where only another form does, whose layer wasn't calculated, the precursor has no rate. A layer is full by our own cut-off on what a further molecule gains, and a missing molecule's site is as it was before the inhibitor came. Further bonds, cross-links and reactions of a molecule's leftover ligands are left out, and only a few sorts of loss were searched. A form that has given off a by-product is assumed not to return, though on a hydroxylated oxide it might, by taking a neighbouring OH's proton.", "the_inhibitor's_fate": {"Pt(111)": {"note": "These leave out a possible way of decomposing, which wasn't searched.", "r²SCAN+rVV10": ["thins or decomposes", "thins or decomposes", "thins or decomposes"], "rev-vdW-DF2": ["thins or decomposes", "thins or decomposes", "thins or decomposes"], "optB88-vdW": ["thins or decomposes", "thins or decomposes", "thins or decomposes"]}, "SiO₂": {"r²SCAN+rVV10": ["stays", "stays", "is thinned by heat"], "rev-vdW-DF2": ["stays", "stays", "is thinned by heat"], "optB88-vdW": ["stays", "stays", "is thinned by heat"], "HSE06-D3(BJ)": ["stays", "stays", "is thinned by heat"], "ωB97M-V": ["stays", "stays", "is thinned by heat"]}}, "log10_of_the_precursor's_uptake_on_Pt(111)_over_that_on_SiO₂": {"without the inhibitor": {"r²SCAN+rVV10": [0.0, 0.0, -0.9], "rev-vdW-DF2": [-0.3, "-2.8 to 0.4", "-4.3 to 1.0"], "optB88-vdW": [-0.3, "-3.1 to 0.0", "-5.1 to 0.1"], "spread": [0.3, 3.1, 4.2]}}, "at_250_C": {"the inhibitor": "By r²SCAN+rVV10, on Pt(111) the inhibitor thins or decomposes, and on SiO₂ it stays. On Pt(111) the layer's form lasts only if the H that it loses is carried off. On Pt(111) heat breaks up a better-held molecule of the layer in very roughly 10^-6 s (C₅H₁₄NSi* → CH₂* + C₄H₁₂NSi*, +0.0 eV), though its fragments may rejoin. What that leaves can differ from the calculated gap. On SiO₂ the inhibitor's own barrier is rough, as its top is no saddle. On SiO₂ heat removes a better-held molecule of the layer in very roughly 10^1 s (C₃H₉OSi* + H* → C₃H₁₀OSi, +2.2 eV), but that uses up the acidic H, and so only thins it. What that leaves can differ from the calculated gap. On SiO₂ one more molecule would still lower the free energy, by about 0.5 eV. On SiO₂ our full layer is denser than most measured trimethylsilyl layers on silica, so a real one may block far less.", "without the inhibitor": "By r²SCAN+rVV10, on Pt(111) the precursor binds by 2.0 eV and stays, and is assumed to be taken up at every collision, which is an upper limit, as any barrier on its way in is left out. On SiO₂ the precursor is taken up by reacting (O–H* + HfCl₄ → O–HfCl₃* + HCl), at about 10^4 s⁻¹. Its calculated uptake is within tenfold on the two by r²SCAN+rVV10, but left undecided between the two by rev-vdW-DF2 and optB88-vdW. It's over 1 s⁻¹ on both by all 3 methods."}}, "run_times": {"about": "Measured hours of all the calculations that this pair draws on, most of which other records share. A card is a GPU.", "programs": ["dft", "dft", "PET-MAD-S 1.6.0", "simple-dftd3 1.7"], "r²SCAN+rVV10": {"core_hours": 1764.1}, "rev-vdW-DF2": {"core_hours": 253.9}, "optB88-vdW": {"core_hours": 243.53}, "HSE06-D3(BJ)": {"core_hours": 7.78, "card_hours": 0.2}, "ωB97M-V": {"core_hours": 23.59, "card_hours": 0.39}, "searches, and other runs": {"core_hours": 498.77, "card_hours": 0.2}}}